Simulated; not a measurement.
{"step": "SiF2I* → SiF2* + I*", "face": "NiSi₂(111)", "about": "Part of a network of reactions for the thermal atomic layer deposition of NiSi2 on itself. The slab was cut from the crystal at rev-vdW-DF2's lattice (a = 5.437 Å), and is 10.9 Å thick, with its lowest 50% of atoms held and Si outermost. In rev-vdW-DF2 it had the lowest surface energy of 18 endings of 9 low-index faces that aren't polar, each in its smallest cell, at chemical potentials midway between those of the film's equilibria with its two neighbouring solids. In rev-vdW-DF2's tests of this slab with Cl, CO and an adatom, a finer k-mesh than the energies' moved an energy of adsorption by up to 0.02 eV (2.5%), a wider cell (where the site was the same) by 0.009 eV (1.1%), and more held layers by 0.01 eV (1.2%), where the percentages are of those energies' mean size.", "method": "Plane-wave PAW DFT in our DFT code. rev-vdW-DF2 made the structures and vibrations, from starts that learned potentials proposed, and r²SCAN+rVV10, optB88-vdW and RPBE are single points on those structures. optB88-vdW is close kin to rev-vdW-DF2, so their agreement shows little, and RPBE has no dispersion, so it binds large fragments too weakly. A star marks what is adsorbed. Each fragment is alone in its cell on a clean face, where a film that grows is crowded and rough. Energies are electronic, with no zero-point energy unless they say so. The slab is Ni36Si72, with its lowest 54 atoms held, in a cell of 1.15 nm² by 27.5 Å, with a dipole correction. Its k-mesh is 2×2 shifted for structures and 3×3 shifted for energies, which are extrapolated from a Gaussian smearing of 0.2 eV. Each energy had a search for lower electronic states. rev-vdW-DF2's also tested for a magnet, and the other methods have spin only where it found one. Wavenumbers are with the slab held still, so by the reduced mass the stretch of a bond to one of its atoms is too low, by up to about half where that atom is much the lighter. Reactants and products are each at their lowest found, and apart, from runs that aren't among those timed here. Atoms count as bonded within 1.22 times the sum of their covalent radii plus 0.1 Å, and hollows of different stacking aren't told apart.", "search": "The learned potential PET-MAD began 18 scans and 40 guesses with the bonds half made, and refined the lowest, which it also tried at 24 other places. Another learned potential climbed from 32 copies of the lowest tops. DFT tried 3 of the lowest paths, and a lower one may exist. Moves between sites and conformers are taken to be faster than the step. One calculator jumped between all these structures, which is the likely cause of any warning on its trajectory's energy.", "known_errors": ["Against 15 barriers of small molecules on Ru, Rh, Ir and NiAl, derived from measurements (three are those of functionals that match molecular beams, one of them RPBE), the mean absolute error was 0.41 eV (46% of the mean size) in rev-vdW-DF2, 0.50 (55%) in r²SCAN+rVV10, 0.35 (39%) in optB88-vdW and 0.16 (18%) in RPBE. On average rev-vdW-DF2 put the 7 from the gas 0.56 eV (77%) too low, the 5 splittings on the surface 0.29 eV (31%) too low and the 3 recombinations 0.28 eV (22%) too high. In rev-vdW-DF2, 29 differences between them of over 0.2 eV (0.87 on average) were 58% off, and 86% had the right sign. So rev-vdW-DF2 missed our pass mark (0.2 eV and 25%, with differences under 50% off and 85% right in sign). RPBE met it. Trends between faces are barely tested. No measured case had a halogen, a precursor or a large ligand, or was on Mo or a silicide.", "A random 162 steps were searched again on PET-MAD alone, about three times as hard and from another seed. In rev-vdW-DF2 its top was over 0.1 eV lower (about 14% of a typical barrier) in 24, and that much higher in 11. Only 10 of the lower ones were converged saddles that lead to the products, and those were at most 0.5 eV lower.", "As a test of the program alone, VASP made r²SCAN+rVV10 single points on the same structures for 1099 steps of smaller fragments without spin. Its barriers differed from our DFT code's by a mean 0.004 eV (0.6% of their mean size), and by at most 0.03."], "outcome": "The top is a saddle that was converged on DFT's forces, with a negative curvature along its mode. DFT relaxations from its two sides gave the structures before and after it. Those could stop at 0.05 eV/Å, so either may be a shelf and no true minimum.", "top_above_the_reactants_eV": {"rev-vdW-DF2": 0.61, "r²SCAN+rVV10": 0.72, "optB88-vdW": 0.68, "RPBE": 0.8, "range": "0.19 eV, 27% of their mean size (0.11 eV without RPBE)"}, "reaction_energy_eV": {"rev-vdW-DF2": 0.03, "r²SCAN+rVV10": 0.09, "optB88-vdW": 0.04, "RPBE": 0.05, "range": "0.06 eV, of values near zero (0.06 eV without RPBE)", "signs": "too near zero to tell"}, "rates": {"about": "By transition-state theory, at kT/h over the highest in free energy of the top and the two sides, with no tunnelling, diffusion or count of equivalent paths. Where two fragments meet, a constant is per site, and is to be multiplied by both coverages. The adsorbate's atoms vibrate harmonically on a rigid slab, with imaginary modes and those under 50 cm⁻¹ raised to that, which understates the entropy of what is loosely bound.", "°C": [200, 300, 400], "forward": {"rev-vdW-DF2_zero_point_change_to_the_top_eV": -0.02, "rev-vdW-DF2_prefactor_over_the_top_at_300_°C_per_s": "2.3e+12", "log10_rate_constant_per_s": {"rev-vdW-DF2": [6.0, 7.2, 7.9], "r²SCAN+rVV10": [4.8, 6.2, 7.1], "optB88-vdW": [5.3, 6.6, 7.4], "RPBE": [4.1, 5.5, 6.6], "range": [1.9, 1.7, 1.3], "range_without_RPBE": [1.2, 1.0, 0.8]}}, "backward": {"rev-vdW-DF2_zero_point_change_to_the_top_eV": -0.01, "rev-vdW-DF2_prefactor_over_the_top_at_300_°C_per_s": "1.8e+12", "log10_rate_constant_per_s": {"rev-vdW-DF2": [6.1, 7.2, 8.0], "r²SCAN+rVV10": [5.5, 6.7, 7.5], "optB88-vdW": [5.5, 6.7, 7.5], "RPBE": [4.4, 5.8, 6.7], "range": [1.7, 1.4, 1.3], "range_without_RPBE": [0.6, 0.5, 0.5]}}}, "in_rev-vdW-DF2": {"apart": {"SiF2I*": "Si to 1 Si", "SiF2*": "Si to 2 Si", "I*": "I to 1 Si"}, "along_the_path": {"before": {"eV_against_the_top_on_the_structures_mesh": -0.11, "parting_Si2–I4_Å": 2.51, "bonded": "Si to 1 Ni and 1 Si"}, "top": {"eV_against_the_top_on_the_structures_mesh": 0.0, "parting_Si2–I4_Å": 2.68, "bonded": "Si to 1 Ni and 1 Si; I to 1 Si"}, "after": {"eV_against_the_top_on_the_structures_mesh": -0.17, "parting_Si2–I4_Å": 3.6, "bonded": "Si to 1 Ni and 1 Si; I to 1 Si"}}, "at_the_top": {"bonds_to_the_slab_Å": {"Si2–Ni(s)": [2.3], "Si2–Si(s)": [2.52], "I4–Si(s)": [2.85]}, "own_bonds_Å": {"F1–Si2": 1.61, "Si2–F3": 1.62, "Si2–I4": 2.68}, "bader_charge_e": -0.12, "bader_charges_e": {"F1": -0.86, "Si2": 1.94, "F3": -0.86, "I4": -0.34}, "work_function_eV": {"clean": 4.74, "with_it": 5.08}, "d_band_centre_of_the_bonded_atoms_when_clean_eV": -2.67, "largest_move_of_a_slab_atom_Å": 0.22, "wavenumbers_cm-1": "31i 42 48 58 139 159 165 201 206 329 777 855", "structure_Å": "F1 0.00 0.00 2.67; Si2 1.28 -0.19 1.72; F3 2.50 0.60 2.43; I4 2.20 -2.50 2.73; Ni(s) 1.10 -0.70 -0.51; Si(s) 1.04 1.65 0.02; Si(s) 3.02 -1.91 0.06"}}, "run_times": ["a search for a fragment's poses with the learned potential PET-MAD (112 atoms): 1,066 s on 16 vCPUs (Intel Xeon).", "a search for a step's saddles with the learned potential PET-MAD (112 atoms): 1,506 s on 16 vCPUs (Intel Xeon).", "rev-vdW-DF2 search for a saddle and its ends in our DFT code, with the learned potential PET-MAD choosing the steps, 2 runs (112 atoms): 701 to 2,754 s each on 16 vCPUs (AMD EPYC, Intel Xeon).", "rev-vdW-DF2 relaxation of a slab in our DFT code (108 atoms): 33 s on 16 vCPUs (AMD EPYC).", "rev-vdW-DF2 single point on a slab in our DFT code, with a search for lower electronic states, 3 runs (108 to 112 atoms): 26 to 1,236 s each on 16 vCPUs (AMD EPYC, Intel Xeon).", "r²SCAN+rVV10 single point on a slab in our DFT code, with a search for lower electronic states, 2 runs (108 to 112 atoms): 128 to 394 s each on 16 vCPUs (AMD EPYC, Intel Xeon).", "optB88-vdW single point on a slab in our DFT code, with a search for lower electronic states, 2 runs (108 to 112 atoms): 47 to 216 s each on 16 vCPUs (AMD EPYC, Intel Xeon).", "RPBE single point on a slab in our DFT code, with a search for lower electronic states, 2 runs (108 to 112 atoms): 45 to 49 s each on 16 vCPUs (AMD EPYC).", "searches for saddles and their ends with a learned potential, and not DFT (112 atoms): 7 s on one shared H100.", "rev-vdW-DF2 force constants of an adsorbate by finite differences in our DFT code (112 atoms): 446 s on 16 vCPUs (AMD EPYC)."]}